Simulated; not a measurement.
{"formula": "AgCuGa2Te2Se2", "space_group": "C2", "property": "point defect", "of": {"defect": "Cu vacancy"}, "method": {"name": "HSE06 supercell at one k-point, with the atoms held where r²SCAN+rVV10 left them after a search in PBEsol, and corrected for its size", "program": "VASP 6.6.1, with our DFT code for the band gap and the permittivities, and pydefect 0.10.1 for the correction", "known_error": "This sort of defect wasn't checked systematically, but donors' levels deeper than 0.1 eV were 0.3 eV from measured ones on average, and anion vacancies' 0.5 eV."}, "notes": ["Charges from +1 to −1 were calculated, in a supercell of 48 atoms whose images lie 11.1 Å apart. There, at one mean-value k-point, away from Γ, VASP relaxed six defect structures with PBEsol, and then, with r²SCAN+rVV10, the best at each charge that the defect held. A relaxation stops, often at its first step in the second functional, once it is predicted to gain under 4 meV more in the first or 8 meV in the second, and that gain is counted. One that runs out of steps may have up to 50 meV left. The size correction (after Kumagai and Oba) uses a static permittivity of 12.0 to 12.6 by axis.", "A shallow level's depth isn't the hybrid's own, since the model takes its mass and permittivity from the study in r²SCAN.", "The remaining notes are on the crystal's structure and ground state.", "r²SCAN+rVV10 puts Cu's and Ag's filled d levels too high, so such a compound's gap is typically 0.6 to 1.1 eV too narrow, and can close.", "With spin–orbit coupling a gap in r²SCAN+rVV10 is usually too narrow, so it needn't be nearer the real one than the gap without."], "caution": "Some of these results are doubtful; see the notes after them.", "values": {"host_band_gap_eV": 1.19, "stable_charges": [0, -1], "transition_levels": [{"charges": "0/-1", "above_valence_band_eV": 0.04, "below_conduction_band_eV": 1.15, "kind": "shallow acceptor"}]}, "structure": {"cell": {"a": 8.38, "b": 11.56, "c": 5.911, "beta": 134.21}, "sites": [["Ag", "2a", 0, 0, 0], ["Cu", "2b", 0, 0.7792, 0.5], ["Ga", "2a", 0, 0.5096, 0], ["Ga", "2b", 0, 0.2717, 0.5], ["Te", "4c", 0.2378, 0.6477, 0.9853], ["Se", "4c", 0.2315, 0.3855, 0.466]], "relaxed_in": "r²SCAN+rVV10", "starting_structure": "a calculated one from the Materials Project"}, "ground_state": {"method": "r²SCAN+rVV10", "program": "our DFT code", "energy_above_hull_meV_per_atom": 34, "magnetic_order": "none"}, "notes_on_the_results": {"notes": ["VASP then ran HSE06 on two of the defect's structures and on the perfect cell, with the atoms held. Those are the states that were stable in r²SCAN or might become so, and the hybrid hasn't tested any other charge. The valence-band top is the perfect cell's highest level, moved by r²SCAN's step from its k-point to the true top, and the gap of 1.2 eV is HSE06's by our DFT code. These values leave out spin–orbit coupling, which narrows the ground state's gap by 0.12 eV.", "As the Fermi level rises through the gap, the defect's charge goes from 0 to −1. (0/−1) is shallow: no deeper state of its hole was found, and a hydrogen-like model with a calculated band mass of 0.51 free-electron masses binds it by roughly 0.045 eV. No positive state was found to be stable in the gap.", "Counting from the valence-band top, the study from r²SCAN+rVV10's energies, in the same gap, has (0/−1) shallow, about 0.045 eV from the valence-band top by a hydrogen-like model.", "At a charge of −1, its 2 nearest Se (at first 2.45 Å away) move by under 0.05 Å on average, and its 2 nearest Te (at first 2.56 Å away) move about 0.25 Å inwards.", "In HSE06 some of the charge is in a band at a charge of 0, so that state is left out.", "These further numbers aren't settled. A state at a charge of 0 isn't counted, since some of the charge is in a band. If it is counted, then by HSE06's own states, at 0 and −1, (0/−1) lies 0.05 eV above the valence-band top. The energy of so spread a hole depends on the cell. At its one k-point, the perfect crystal's highest filled level lies 0.16 eV below the valence-band top, and the hole gains up to 0.11 eV by exchange with itself."]}, "run_times": {"this_property": ["Our DFT code, r²SCAN single point, 2 runs (8 atoms): 11 s (48 k-points) and 45 s (200 k-points) on 4 vCPUs (Intel Xeon).", "Our DFT code, r²SCAN single point with band energies, 3 runs (8 atoms): from 13 s (112 k-points, bands at 4 k-points) to 39 s (120 k-points, bands at 180 k-points) on 4 vCPUs, summing to 75 s.", "Our DFT code, HSE06 single point with band energies (8 atoms, 75 k-points, bands at 2 k-points): 1.9 min on 16 vCPUs (Intel Xeon 6975P-C).", "Our DFT code, r²SCAN DFPT Γ-point phonons, permittivity and Born charges with their ground state (8 atoms, 200 k-points, further k-points of its own for the field's response): 2.9 min on 16 vCPUs (AMD EPYC).", "pydefect, finite-size charge corrections, 6 runs: 1 to 2 s each on 4 vCPUs, summing to 10 s.", "Its runs, timed or not, include those on the perfect crystal, and the semilocal search for the defect's structures."]}}